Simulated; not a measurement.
{"step": "Si–N + HF → Si–F + H–N", "site": "one of the stack's own Si–N bonds", "place": "1.1 Å into the amorphous Si₃N₄ from interface 2, the N face, (000-1), of GaN under Si₃N₄", "stack": "Si₃N₄ on the polar faces of GaN", "series": ["the reactions of one bond (at Si188–N274, one of the stack's own Si–N bonds) in a stack of Si₃N₄ on the polar faces of GaN, by the reagent"], "model": "The clean cell has 292 atoms and is 11.5 × 11.5 Å in the plane. It repeats 12 Å of GaN and 11 Å of amorphous Si₃N₄, with no vacuum. In the plane the GaN has r²SCAN's lattice constant (a = 3.184 Å). The film is one small network of about 3.0 g/cm³, which stands in for the glass. 10% of its atoms are H, which its band edges and permittivity leave out. Interface 1 has 13 Ga–N bonds to the film. Interface 2 has seven N–Si bonds to the film, with three threefold N atoms left unbonded to it. Both faces' bonding was chosen by counting electrons, to fill every bond and to offset the crystal's polarisation. In r²SCAN the highest filled level, which lies mostly on N in the film, is 0.4 eV over the channel's valence edge. The cell has one twofold N atom, five fourfold N atoms and one fivefold Si atom. The cell is one of 48 networks that were annealed by switching bonds under a model of springs, with 21 H atoms on chosen sorts of site. The learned potential PET-MAD relaxed the lowest, and r²SCAN chose among eight for a low energy, a clean gap, a small field in the channel and a usual density. The cell was aged until 47 anneals and pushes with PET-MAD proposed nothing that r²SCAN put 0.01 eV lower. r²SCAN then relaxed its atoms and its period. A real interface has many local structures, and this is only one.", "method": "Plane-wave PAW DFT in our DFT code, with waves that fade out about a cutoff of 510 eV and end at 561, the one k-point (¼, ¼, ¼) and 0.01 eV of Gaussian smearing. A model of springs sketched routes for this step, with its possible partners and the sides from which they meet. PET-MAD and another learned potential followed those, and proposed 2 routes. The meta-GGA r²SCAN took a single point at each one's top, and relaxed the ends of each, with all atoms free in a fixed lattice. It ran a climbing-image nudged elastic band of five inner images on 1 of them. The screened hybrid HSE06 then relaxed that route's ends and band again. The values in the double range-separated hybrid HISS are single points on HSE06's structures. The values in r²SCAN+rVV10 and the GGA RPBE are single points on r²SCAN's structures. The periodic images of each stage's fitted dipole are removed by this study's own model of layered dielectrics. Every functional's start, top and end were solved with a search for lower electronic states. This is one step at one site of one model, and another mechanism can be lower. The energies have no vibrations, tunnelling or temperature.", "known_errors": "Against 10 measured activation energies of H₂'s reaction with dangling bonds and of the H's loss, with zero-point terms, HSE06 was 0.35 eV off on average (16% of their size). That missed our marks, but beat predicting no change between like cases. The others' mean misses were: HISS 0.36 eV (17%), r²SCAN 0.39 eV (18%). At the Si and Ge of a channel, its barriers counted from H₂ in the gas were on average 0.33 eV too low (21%), and its energies to free an H atom 0.48 eV too high (18%). Some of the measured barriers count from H₂ dissolved in the oxide, which could move that first error by 0.1 eV (6%) either way. Those are all in Si, SiGe, SiC or SiO₂, and no other material's, passivant's or step's energy was checked. In 162 cases drawn at random, a wider search from another seed found a top over 0.1 eV lower in r²SCAN for 11, by up to 1.05 eV (65% of its barrier). In 124 cases, VASP's r²SCAN barrier on the same structures differed by 0.01 eV on average (0.9%).", "notes": ["In HSE06 and r²SCAN the step between the relaxed ends differs from its name, as Si221–N274 also forms.", "In HSE06 and r²SCAN an atom over 5 Å away moves by over 0.4 Å between the ends, so the energies may include a change in the stack itself."], "conventions": "The reaction energy is the end's less the start's. Each is this route's own local minimum, with the reactants or the products side by side, and their lowest form can lie well under it. Atoms keep their numbers in the clean stack, but for added ones and the site's own H, which follow those, and z runs across the layers. Each near atom is given in one periodic image, so a bond may cross the cell's edge. An IAO charge is an atom's charge in our DFT code's intrinsic atomic orbitals.", "bonds_in_HSE06": {"broken": ["Si188–N274", "F293–H294"], "formed": ["Si188–F293", "Si221–N274", "N274–H294"]}, "barrier_eV": {"HSE06": 2.87, "HISS": 2.84, "r²SCAN": 2.92, "r²SCAN+rVV10": 2.93, "RPBE": 3.13}, "reverse_barrier_eV": {"HSE06": 3.24, "HISS": 3.47, "r²SCAN": 3.24, "r²SCAN+rVV10": 3.2, "RPBE": 2.86}, "reaction_energy_eV": {"HSE06": -0.38, "HISS": -0.63, "r²SCAN": -0.32, "r²SCAN+rVV10": -0.27, "RPBE": 0.27}, "eV over the neutral site alone and HF in the gas": {"start": {"HSE06": -0.32, "HISS": -0.38, "r²SCAN": -0.54, "r²SCAN+rVV10": -0.74, "RPBE": 0.07}, "top": {"HSE06": 2.55, "HISS": 2.46, "r²SCAN": 2.38, "r²SCAN+rVV10": 2.19, "RPBE": 3.2}, "end": {"HSE06": -0.7, "HISS": -1.01, "r²SCAN": -0.86, "r²SCAN+rVV10": -1.01, "RPBE": 0.34}}, "agreement_of_the_functionals": {"spread_of_the_barrier": "0.29 eV, or 10% of HSE06's barrier", "all_give_the_reaction_energy_one_sign": false}, "paths": {"HSE06": {"distance_along_it_angstrom": [0.0, 1.92, 3.92, 5.91, 7.98, 9.96, 12.13], "uncorrected_energy_eV": [0.0, 1.14, 2.87, 1.79, 0.82, 0.82, -0.38], "lengths_angstrom": {"Si188–N274": [1.83, 1.84, 1.91, 3.36, 3.73, 2.25, 3.59], "Si188–F293": [4.45, 3.33, 2.71, 3.18, 3.37, 1.75, 1.6], "Si221–N274": [3.51, 3.53, 3.61, 3.15, 3.05, 3.23, 1.99], "N274–H294": [4.19, 3.06, 1.65, 1.02, 1.03, 1.06, 1.06], "F293–H294": [1.01, 0.96, 0.96, 1.78, 3.61, 3.27, 2.44]}}, "r²SCAN": {"distance_along_it_angstrom": [0.0, 2.0, 3.93, 5.69, 7.87, 9.78, 11.94], "uncorrected_energy_eV": [0.0, 1.25, 2.92, 1.99, 0.88, 0.84, -0.32], "lengths_angstrom": {"Si188–N274": [1.83, 1.85, 1.92, 3.11, 3.71, 2.24, 3.58], "Si188–F293": [4.44, 3.25, 2.71, 3.03, 3.34, 1.77, 1.61], "Si221–N274": [3.51, 3.54, 3.62, 3.2, 3.05, 3.23, 2.0], "N274–H294": [4.18, 3.02, 1.65, 1.03, 1.03, 1.06, 1.06], "F293–H294": [1.04, 0.97, 0.97, 1.69, 3.59, 3.29, 2.44]}}}, "hydrogen's_vibrations_in_r²SCAN": {"moving_atoms_with_all_others_held": ["H294"], "harmonic_modes_per_cm": {"start": [1117, 1200, 1840], "top": [584, 1201, 2850], "end": [1119, 1273, 2494]}, "note": "The top's unstable mode needs atoms that are held here, so it isn't among these, and the top's zero-point term keeps a mode too many.", "zero_point_energy_to_add_eV": {"barrier": {"H": 0.03, "D": 0.021}, "reverse_barrier": {"H": -0.016, "D": -0.011}, "reaction_energy": {"H": 0.045, "D": 0.032}}}, "rates": {"about": "Estimates as (kT/h) exp(−barrier/kT), with any zero-point term above, and with no entropy or tunnelling. They are for atoms that already lie as at that end, so the supply of a reactant isn't in them. A barrier under 0.15 eV has none, nor has a path with no top between its ends, or an end that is held or that lies over a dip. The isotope ratio is from the harmonic partition functions of the modes above. An error of 0.1 eV is a factor of 18 at 125 °C, and of 6 at 400 °C.", "forward at 125 °C": {"log10_per_second": {"HSE06": -23.8, "HISS": -23.4, "r²SCAN": -24.4, "r²SCAN+rVV10": -24.5, "RPBE": -27.1}, "spread_in_decades": 3.7, "rate_over_that_with_D_for_every_moving_H": 0.7}, "forward at 400 °C": {"log10_per_second": {"HSE06": -8.6, "HISS": -8.3, "r²SCAN": -8.9, "r²SCAN+rVV10": -9.0, "RPBE": -10.5}, "spread_in_decades": 2.2, "rate_over_that_with_D_for_every_moving_H": 0.8}, "reverse at 125 °C": {"log10_per_second": {"HSE06": -27.9, "HISS": -30.8, "r²SCAN": -27.9, "r²SCAN+rVV10": -27.4, "RPBE": -23.1}, "spread_in_decades": 7.7, "rate_over_that_with_D_for_every_moving_H": 1.0}, "reverse at 400 °C": {"log10_per_second": {"HSE06": -11.0, "HISS": -12.7, "r²SCAN": -11.0, "r²SCAN+rVV10": -10.7, "RPBE": -8.1}, "spread_in_decades": 4.6, "rate_over_that_with_D_for_every_moving_H": 1.0}}, "electrons_in_HSE06": {"gap of GaN, eV": 3.21, "start": {"iao_charges": {"F293": -0.55, "H294": 0.41, "Si188": 1.49, "N274": -1.07}}, "top": {"iao_charges": {"F293": -0.44, "H294": 0.4, "Si188": 1.49, "N274": -1.06}}, "end": {"iao_charges": {"F293": -0.53, "H294": 0.31, "Si188": 1.62, "N274": -0.94}}}, "ends_in_HSE06": {"start": [{"atom": "F293", "bonds_angstrom": {"H294": 1.014}}, {"atom": "H294", "bonds_angstrom": {"F293": 1.014}}, {"atom": "Si188", "bonds_angstrom": {"N249": 1.698, "N4": 1.731, "N259": 1.76, "N274": 1.828}, "bond_angles_degrees": [103.0, 104.8, 105.8, 110.0, 110.4, 122.5]}, {"atom": "N274", "bonds_angstrom": {"Si187": 1.732, "Si192": 1.741, "Si188": 1.828}, "bond_angles_degrees": [104.8, 124.3, 127.0]}], "end": [{"atom": "F293", "bonds_angstrom": {"Si188": 1.603}}, {"atom": "H294", "bonds_angstrom": {"N274": 1.057}}, {"atom": "Si188", "bonds_angstrom": {"F293": 1.603, "N259": 1.669, "N249": 1.679, "N4": 1.695}, "bond_angles_degrees": [98.6, 103.7, 104.4, 112.9, 115.8, 118.1]}, {"atom": "N274", "bonds_angstrom": {"H294": 1.057, "Si192": 1.755, "Si187": 1.773, "Si221": 1.988}, "bond_angles_degrees": [90.5, 95.7, 111.2, 116.2, 117.2, 121.6]}]}, "near_atoms_in_HSE06_angstrom": {"start": {"H294": [0.55, 2.31, 1.26], "F293": [0.85, 2.98, 0.56], "N274": [-0.78, -1.55, 0.33], "N254": [-1.68, 0.98, 0.11], "Si188": [0.97, -1.45, 0.83], "Si192": [-2.08, -0.5, 0.83], "N259": [2.06, -0.22, 0.21], "N258": [-1.17, -0.83, -2.25], "Si187": [-1.33, -2.26, -1.16], "Si195": [2.43, -0.49, -1.45], "N288": [0.07, 1.98, -2.0], "N5": [0.31, 1.71, 2.6], "N4": [1.08, -1.36, 2.56], "Ga18": [-0.17, -0.01, 3.18], "N2": [-1.99, -0.51, 2.55], "N249": [1.61, -2.92, 0.27], "Si220": [1.31, -3.14, -1.4], "H168": [3.14, 2.26, 0.35], "N292": [-0.33, -3.54, -1.71], "N244": [-3.81, -0.83, 0.32], "N251": [-2.95, -2.92, -1.07], "Ga23": [2.03, 2.18, 3.19], "Ga21": [-1.0, 2.96, 3.12], "Ga20": [2.94, -0.91, 3.13], "Ga16": [-2.35, -2.4, 3.08], "N1": [-1.07, -3.65, 2.58], "Si221": [-4.13, -2.6, 0.29], "H164": [-0.51, 4.74, 1.56], "H163": [2.5, 3.99, 1.63], "N11": [2.52, 3.99, 2.65], "N9": [-4.07, -2.85, 2.17]}, "top, those over 0.1 Å from the start": {"H294": [0.0, 0.0, 0.0], "F293": [0.49, 0.75, -0.35], "N274": [-0.71, -1.45, 0.33], "N254": [-1.83, 0.99, 0.09], "Si188": [1.1, -1.55, 0.93], "N259": [2.35, -0.5, 0.34], "N288": [0.01, 2.09, -2.13], "N249": [1.58, -3.02, 0.29], "H168": [2.99, 2.14, 0.4]}, "end, those over 0.1 Å from the start": {"H294": [-1.44, -2.81, 1.08], "F293": [-0.02, -0.93, 0.43], "N274": [-2.02, -2.25, 0.4], "N254": [-1.78, 0.85, 0.12], "Si188": [1.41, -1.4, 0.98], "Si192": [-2.36, -0.59, 0.85], "N259": [2.35, -0.23, 0.24], "N258": [-1.14, -0.89, -2.13], "Si187": [-1.61, -2.39, -1.32], "N4": [1.24, -1.33, 2.67], "H168": [3.04, 2.34, 0.39], "N244": [-4.01, -0.8, 0.28], "N251": [-3.21, -2.92, -1.5], "Ga20": [3.06, -0.83, 3.24], "Ga16": [-2.39, -2.37, 3.19], "N1": [-1.03, -3.56, 2.6], "Si221": [-3.97, -2.6, 0.17], "H163": [2.58, 4.09, 1.62], "N9": [-4.07, -2.81, 2.29]}}, "other_routes_in_r²SCAN": ["Its end relaxed to quite another structure."], "run_times": ["r²SCAN relaxation in our DFT code (292 atoms): 60 s on 16 vCPUs (AMD EPYC).", "r²SCAN single point with a search for lower states in our DFT code, 4 runs (292 to 294 atoms): 124 to 285 s each on 16 vCPUs (AMD EPYC, Intel Xeon).", "sketches of the reaction's routes from a model of springs: 4 s on 2 vCPUs (AMD EPYC).", "searches for saddles and their ends with a learned potential, and not DFT (294 atoms): 42 s on one shared H100.", "r²SCAN single point in our DFT code, 2 runs (294 atoms): 65 to 113 s each on 16 vCPUs (AMD EPYC, Intel Xeon).", "r²SCAN relaxation of a reaction's end in our DFT code, 4 runs (294 atoms): 128 to 345 s each on 16 vCPUs (AMD EPYC, AMD EPYC 9755).", "search of the reaction's routes with the learned potential PET-MAD (294 atoms): 975 s on 16 vCPUs (Intel Xeon).", "r²SCAN elastic band in our DFT code (294 atoms): 1,357 s on 16 vCPUs (AMD EPYC).", "HSE06 relaxation in our DFT code (292 atoms): 520 s on 16 vCPUs (AMD EPYC).", "HSE06 single point with a search for lower states in our DFT code (292 atoms): 599 s on 32 vCPUs (AMD EPYC).", "HSE06 relaxation of a reaction's end in our DFT code, 2 runs (294 atoms): 16 to 18 s each on one H100.", "HSE06 elastic band in our DFT code (294 atoms): 121 s on one H100.", "HSE06 single point with a search for lower states in our DFT code, 3 runs (294 atoms): 44 to 51 s each on one H100.", "HISS single point with a search for lower states in our DFT code, 3 runs (294 atoms): 56 to 66 s each on one H100.", "HISS single point with a search for lower states in our DFT code (292 atoms): 620 s on 32 vCPUs (AMD EPYC).", "RPBE single point with a search for lower states in our DFT code, 4 runs (292 to 294 atoms): 92 to 240 s each on 16 vCPUs (AMD EPYC, Intel Xeon).", "r²SCAN+rVV10 single point with a search for lower states in our DFT code, 4 runs (292 to 294 atoms): 116 to 949 s each on 16 vCPUs (AMD EPYC, Intel Xeon).", "r²SCAN displacements of hydrogen in our DFT code, 3 runs (294 atoms): 329 to 599 s each on 16 vCPUs (AMD EPYC, Intel Xeon)."]}